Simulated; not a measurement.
{"formula": "AlF3", "space_group": "R-3c", "property": "a dopant's or impurity's charge states, levels and formation energy", "of": {"defect": "W on Al's site"}, "series": ["Guests on Al's site in AlF3 (R-3c)", "W on Al's site in different crystals"], "results": {"r²SCAN": {"method": {"name": "r²SCAN supercell at one k-point, searched from several starting structures in PBEsol, corrected for its size, and set against HSE06's band edges, with the energies of the states that are stable or nearly so from a larger supercell of 152 atoms", "program": "VASP 6.6.1 for the supercells and the alignment of the band edges, and our DFT code for the host's permittivities, gap in HSE06 and competing phases, with our own scripts for the search, the relaxations and the size correction", "known_error": "As it's run here, against 33 measured levels of 4d and 5d metals on a site (21 in Si or Ge), this method was 0.18 eV off on average, or 14% of the gap (35% at worst), and mostly too high, where guessing mid-gap is 26% off. Any that it didn't find in the gap (5) count as at its edge. That passed our mark. The tests of the method as it's run here weren't blind: the calculation, and our rules for which values count, were refined after results on those cases had been seen, though nothing was fitted to them. Formation energies were checked only for 8 interstitial 3d metals in Si, and were 0.43 eV (16%) from measured ones on average, and mostly too low.", "formation_energies": "They are VASP's, all lowered by 0.41 eV, which is our DFT code's difference from it on single points at a charge of +1, each with its own elements. That is because VASP's PAW files here are lighter. At a charge of +3 the shifted energy still lies about 0.53 eV above our DFT code's. The codes' difference can change with the guest's valence and bonds, so at another charge most of that shift may not apply."}, "values": {"host_band_gap_in_HSE06_eV": 10.52, "stable_charges": [3, 2, 1, 0, -1, -2], "transition_levels": [{"charges": "+3/+2", "above_valence_band_eV": 1.56, "below_conduction_band_eV": 8.95}, {"charges": "+2/+1", "above_valence_band_eV": 3.3, "below_conduction_band_eV": 7.21}, {"charges": "+1/0", "above_valence_band_eV": 5.51, "below_conduction_band_eV": 5.01}, {"charges": "0/-1", "above_valence_band_eV": 9.75, "below_conduction_band_eV": 0.77}, {"charges": "-1/-2", "above_valence_band_eV": 9.95, "below_conduction_band_eV": 0.57}], "formation_energy_with_fermi_level_at_valence_band_top_eV": {"+3": -8.6, "+2": -7.03, "+1": -3.73, "0": 1.78, "-1": 11.53, "-2": 21.47, "-3": 32.46}, "formation_energy_with_fermi_level_in_mid_gap_eV": 1.53, "growth_for_these_energies": {"favours_the_defect": "most", "chemical_potentials_from_elements_at_0_K_eV": {"W": 0.0, "Al": -5.36}, "in_equilibrium_with": ["elemental W", "solid WF₆ from the Materials Project"]}, "unpaired_electrons": {"+3": 0, "+2": 1, "+1": 2, "0": 3, "-1": 2, "-2": 3}, "capture_of_a_carrier": {"charge_before": 0, "captures": "hole", "zero_phonon_line_eV": 5.51, "relaxation_energy_eV": 1.44, "mean_phonon_energy_meV": 83, "huang_rhys_factor": 17.4, "classical_barrier_to_nonradiative_capture_eV": 2.86, "emission_peak_if_radiative_eV": 4.06, "emission_width_at_300_K_eV": 0.85}}, "bader_charges": {"method": "Bader's partition of r²SCAN's density in our DFT code, on VASP's structures and spins, in units of e. They are usually much smaller than formal charges.", "by_the_cell's_charge": {"+3": {"guest": 3.56, "atom_that_it_replaces": 2.66, "nearest_neighbours": [{"element": "F", "count": 6, "mean_charge": -0.6, "in_the_perfect_crystal": -0.89}]}, "+2": {"guest": 3.19, "atom_that_it_replaces": 2.66, "nearest_neighbours": [{"element": "F", "count": 6, "mean_charge": -0.69, "in_the_perfect_crystal": -0.89}]}, "+1": {"guest": 2.76, "atom_that_it_replaces": 2.66, "nearest_neighbours": [{"element": "F", "count": 6, "mean_charge": -0.76, "in_the_perfect_crystal": -0.89}]}, "0": {"guest": 2.23, "atom_that_it_replaces": 2.66, "nearest_neighbours": [{"element": "F", "count": 6, "mean_charge": -0.81, "in_the_perfect_crystal": -0.89}]}, "−1": {"guest": 1.54, "atom_that_it_replaces": 2.66, "nearest_neighbours": [{"element": "F", "count": 6, "mean_charge": -0.81, "in_the_perfect_crystal": -0.89}]}, "−2": {"guest": 0.94, "atom_that_it_replaces": 2.66, "nearest_neighbours": [{"element": "F", "count": 5, "mean_charge": -0.83, "in_the_perfect_crystal": -0.89}]}}}, "second_code": {"method": "Our DFT code repeated the stable states in r²SCAN as single points on VASP's structures and spins, with its own PAW files and its own energies of the elements. It then searched each for a lower electronic state, with the spin free and the atoms held. The structures, the band edges, any change in a larger supercell and any hydrogen-like estimate are taken from the first calculation, so those aren't checked.", "levels_above_valence_band": {"(+3/+2)": {"VASP_eV": 1.56, "dft_eV": 1.85, "difference_as_percent_of_the_gap": 2.8}, "(+2/+1)": {"VASP_eV": 3.3, "dft_eV": 3.54, "difference_as_percent_of_the_gap": 2.3}, "(+1/0)": {"VASP_eV": 5.51, "dft_eV": 5.67, "difference_as_percent_of_the_gap": 1.6}, "(0/−1)": {"VASP_eV": 9.75, "dft_eV": 9.76, "difference_as_percent_of_the_gap": 0.1}, "(−1/−2)": {"VASP_eV": 9.95, "dft_eV": 9.92, "difference_as_percent_of_the_gap": -0.2}}, "formation_energy_from_the_elements_in_mid_gap": {"VASP_eV": 7.3, "dft_eV": 6.89, "difference_as_percent": -5.6}, "search_by_charge": {"+3": "It found no state more than 0.05 eV lower.", "+2": "It found no state more than 0.05 eV lower.", "+1": "It found no state more than 0.05 eV lower.", "0": "It found no state more than 0.05 eV lower.", "−1": "It found no state more than 0.05 eV lower.", "−2": "It found no state more than 0.05 eV lower."}}, "g0w0": {"method": "Our DFT code ran G₀W₀ from r²SCAN, without spin–orbit coupling, on the host's own cell, with a k-mesh of 3×3×3, and on the defect's closed shells, with the supercell's 64 sites and one k-point. A closed shell's quasiparticle gives the level with the atoms held, and our own code corrects that for the cell's size, taking its charge as a point. VASP's energy of the relaxation that follows is added where an electron leaves, and subtracted where one arrives. A level that takes several electrons at once is the mean of its steps. These levels weren't converged in the cell's size or checked against measurements, and a d or f level can depend strongly on the functional from which G₀W₀ starts.", "host's_gap_eV": 13.68, "levels": {"(+3/+2)": {"r²SCAN's_level_as_percent_of_HSE06's_gap": 15, "G₀W₀'s_level_above_its_valence_band_eV": 3.05, "as_percent_of_its_gap": 22, "steps": [{"from_charge": 3, "to_charge": 2, "G₀W₀'s_level_with_the_atoms_held_eV": 4.64, "r²SCAN's_relaxation_energy_eV": 1.39, "change_in_a_larger_supercell_eV": -0.19}]}}}}, "HSE06": {"method": {"name": "HSE06 supercell at one k-point, with the atoms relaxed from where r²SCAN left them after a search in PBEsol, and also from where the other hybrid did, and corrected for its size, with r²SCAN's changes of energy in a larger supercell of 152 atoms", "program": "Our DFT code, after the semilocal runs in VASP 6.6.1, with our own scripts for the search, the relaxations and the size correction", "known_error": "As it's run here, against 33 measured levels of 4d and 5d metals on a site (21 in Si or Ge), this method was 0.12 eV off on average, or 10% of the gap (32% at worst), and mostly too high, where guessing mid-gap is 26% off. Any that it didn't find in the gap (6) count as at its edge. That passed our mark. The tests of the method as it's run here weren't blind: the calculation, and our rules for which values count, were refined after results on those cases had been seen, though nothing was fitted to them."}, "values": {"host_band_gap_eV": 10.54, "stable_charges": [3, 2, 1, 0, -2], "further_charges_may_be_stable": true, "transition_levels": [{"charges": "+3/+2", "above_valence_band_eV": 1.62, "below_conduction_band_eV": 8.93}, {"charges": "+2/+1", "above_valence_band_eV": 3.37, "below_conduction_band_eV": 7.17}, {"charges": "+1/0", "above_valence_band_eV": 5.57, "below_conduction_band_eV": 4.98}, {"charges": "0/-2", "above_valence_band_eV": 9.87, "below_conduction_band_eV": 0.67}]}}, "DD-RSH-CAM": {"method": {"name": "DD-RSH-CAM supercell at one k-point, with the atoms relaxed from where r²SCAN left them after a search in PBEsol, and also from where the other hybrid did, and corrected for its size, with r²SCAN's changes of energy in a larger supercell of 152 atoms", "program": "Our DFT code, after the semilocal runs in VASP 6.6.1, with our own scripts for the search, the relaxations and the size correction", "known_error": "As it's run here, against 31 measured levels of 4d and 5d metals on a site (21 in Si or Ge), this method was 0.17 eV off on average, or 13% of the gap (32% at worst), and mostly too high, where guessing mid-gap is 25% off. Any that it didn't find in the gap (6) count as at its edge. That passed our mark. It gave no value for 2 more. The tests of the method as it's run here weren't blind: the calculation, and our rules for which values count, were refined after results on those cases had been seen, though nothing was fitted to them."}, "values": {"host_band_gap_eV": 15.53, "stable_charges": [3, 2, 1, 0, -2, -3, -4, -5], "transition_levels": [{"charges": "+3/+2", "above_valence_band_eV": 3.69, "below_conduction_band_eV": 11.84}, {"charges": "+2/+1", "above_valence_band_eV": 5.78, "below_conduction_band_eV": 9.75}, {"charges": "+1/0", "above_valence_band_eV": 8.38, "below_conduction_band_eV": 7.15}, {"charges": "0/-2", "above_valence_band_eV": 13.52, "below_conduction_band_eV": 2.01}, {"charges": "-2/-3", "above_valence_band_eV": 15.09, "below_conduction_band_eV": 0.43}, {"charges": "-3/-4", "above_valence_band_eV": 15.11, "below_conduction_band_eV": 0.42}, {"charges": "-4/-5", "above_valence_band_eV": 15.46, "below_conduction_band_eV": 0.07}], "capture_of_a_carrier": {"charge_before": 0, "captures": "hole", "zero_phonon_line_eV": 8.38, "relaxation_energy_eV": 1.51, "mean_phonon_energy_meV": 91, "huang_rhys_factor": 16.7, "classical_barrier_to_nonradiative_capture_eV": 7.8, "emission_peak_if_radiative_eV": 6.87, "emission_width_at_300_K_eV": 0.9}}}}, "formation_energy_from_the_elements_in_mid_gap": {"about": "The guest comes from its element at 0 K, and any atom that it replaces returns to its own, so no compound limits their chemical potentials. The Fermi level is in the middle of HSE06's gap, and each method has its own lowest charge there. The elements have r²SCAN's structures and magnetic orders in each method, but for weak moments and moves worth under 0.05 eV, and any change that r²SCAN found in a larger supercell is added in each. Unless it's noted otherwise, the r²SCAN and rev-vdW-DF2 values are VASP's, shifted by our DFT code's difference from it on single points in r²SCAN. The HSE06 value comes from the same code and supercells as its levels, with no dispersion forces. The rev-vdW-DF2 value comes from single points in VASP on r²SCAN's structures and spins, at each charge within 0.5 eV of the lowest in r²SCAN. HSE06's and rev-vdW-DF2's formation energies haven't been checked against measurements. HSE06's value rests on elemental W, and a hybrid is poorly suited to a metal with partly filled d bands. The shift of VASP's values is 0.41 eV downwards.", "r²SCAN": {"program": "VASP, shifted towards our DFT code", "charge": 1, "energy_eV": 6.89}, "HSE06": {"program": "our DFT code", "charge": 1, "energy_eV": 6.86, "by_charge_with_fermi_level_at_valence_band_top_eV": {"+3": -3.4, "+2": -1.78, "+1": 1.59, "0": 7.16, "−2": 26.91}}, "rev-vdW-DF2": {"program": "VASP, shifted towards our DFT code", "charge": 1, "energy_eV": 6.89}, "agreement": {"on_the_sign": "they agree", "spread_eV": 0.03, "spread_as_percent_of_the_mean_size": 0}}, "explaining_quantities": {"about": "These are for the first supercell, and the charges that came out stable, except those whose energy is only an estimate. Each functional relaxes from the last one's structure, and stops once it's predicted to gain under 8 meV more (16 in r²SCAN, after its first step), so distances may be a few hundredths of an Å off its own minimum, or still the last one's. One k-point can split bonds that should be equal, by as much as 6% for a soft centre in a narrow gap, and so a splitting of that size doesn't show a real distortion. A guest's move off its site may be false too. Orbitals are Kohn–Sham ones at the supercell's one k-point, which misses the band edges, and count from that functional's own valence-band top with no correction for the cell's charge, so they aren't transition levels. The nearest atoms needn't all be bonded.", "host_band_edges_on_r²SCAN's_structure_with_the_mean_potentials_aligned": {"r²SCAN": {"valence_band_top_eV": 0.0, "conduction_band_bottom_eV": 9.08}, "HSE06": {"valence_band_top_eV": -1.18, "conduction_band_bottom_eV": 9.34}}, "host_static_permittivity_in_r²SCAN_principal_values": [4.7, 4.7, 5.0], "r²SCAN": {"moments_and_shares": "within VASP's atomic spheres", "nearest_atoms_of_the_replaced_atom_Å": {"F": [1.8, 1.8, 1.8, 1.8, 1.8, 1.8]}, "by_charge": {"+3": {"nearest_atoms_Å": {"F": [1.83, 1.83, 1.84, 1.85, 1.85, 1.85]}, "guest_off_its_site_Å": 0.02, "largest_move_of_a_host_atom_Å": 0.24, "the_cell's_moment_μB": 0, "highest_filled_orbital": {"eV": 0.2, "percent_on_the_guest": 0}, "lowest_empty_orbital": {"eV": 2.3, "percent_on_the_guest": 75}}, "+2": {"nearest_atoms_Å": {"F": [1.88, 1.88, 1.9, 1.9, 1.92, 1.92]}, "guest_off_its_site_Å": 0.0, "largest_move_of_a_host_atom_Å": 0.21, "the_cell's_moment_μB": 1, "moment_on_the_guest_μB": 0.87, "highest_filled_orbital": {"eV": 2.37, "percent_on_the_guest": 76}, "lowest_empty_orbital": {"eV": 3.06, "percent_on_the_guest": 78}}, "+1": {"nearest_atoms_Å": {"F": [1.95, 1.95, 1.96, 1.96, 1.96, 1.96]}, "guest_off_its_site_Å": 0.0, "largest_move_of_a_host_atom_Å": 0.21, "the_cell's_moment_μB": 2, "moment_on_the_guest_μB": 1.76, "highest_filled_orbital": {"eV": 3.66, "percent_on_the_guest": 81}, "lowest_empty_orbital": {"eV": 4.42, "percent_on_the_guest": 82}}, "0": {"nearest_atoms_Å": {"F": [2.03, 2.03, 2.03, 2.03, 2.03, 2.03]}, "guest_off_its_site_Å": 0.0, "largest_move_of_a_host_atom_Å": 0.29, "the_cell's_moment_μB": 3, "moment_on_the_guest_μB": 2.67, "highest_filled_orbital": {"eV": 5.34, "percent_on_the_guest": 86}, "lowest_empty_orbital": {"eV": 8.31, "percent_on_the_guest": 90}}, "-1": {"nearest_atoms_Å": {"F": [1.96, 2.04, 2.05, 2.06, 2.06, 2.32]}, "guest_off_its_site_Å": 0.51, "largest_move_of_a_host_atom_Å": 1.42, "the_cell's_moment_μB": 2, "moment_on_the_guest_μB": 1.79, "highest_filled_orbital": {"eV": 5.9, "percent_on_the_guest": 65}, "lowest_empty_orbital": {"eV": 8.24, "percent_on_the_guest": 89}}, "-2": {"nearest_atoms_Å": {"F": [1.98, 2.08, 2.11, 2.12, 2.32], "Al": [2.54]}, "guest_off_its_site_Å": 0.83, "largest_move_of_a_host_atom_Å": 1.67, "the_cell's_moment_μB": 3, "moment_on_the_guest_μB": 2.52, "highest_filled_orbital": {"eV": 7.45, "percent_on_the_guest": 86}, "lowest_empty_orbital": {"eV": 9.43, "percent_on_the_guest": 89}}}}, "HSE06": {"moments_and_shares": "Hirshfeld's and Voronoi's, in our DFT code", "nearest_atoms_of_the_replaced_atom_Å": {"F": [1.8, 1.8, 1.8, 1.8, 1.8, 1.8]}, "by_charge": {"+3": {"nearest_atoms_Å": {"F": [1.82, 1.82, 1.82, 1.82, 1.83, 1.83]}, "guest_off_its_site_Å": 0.0, "largest_move_of_a_host_atom_Å": 0.24, "the_cell's_moment_μB": 0, "highest_filled_orbital": {"eV": 0.23, "percent_on_the_guest": 0}, "lowest_empty_orbital": {"eV": 4.23, "percent_on_the_guest": 60}}, "+2": {"nearest_atoms_Å": {"F": [1.86, 1.86, 1.88, 1.89, 1.9, 1.9]}, "guest_off_its_site_Å": 0.0, "largest_move_of_a_host_atom_Å": 0.19, "the_cell's_moment_μB": 1, "moment_on_the_guest_μB": 0.77, "highest_filled_orbital": {"eV": 2.89, "percent_on_the_guest": 62}, "lowest_empty_orbital": {"eV": 5.11, "percent_on_the_guest": 64}}, "+1": {"nearest_atoms_Å": {"F": [1.94, 1.94, 1.95, 1.95, 1.95, 1.95]}, "guest_off_its_site_Å": 0.0, "largest_move_of_a_host_atom_Å": 0.21, "the_cell's_moment_μB": 2, "moment_on_the_guest_μB": 1.59, "highest_filled_orbital": {"eV": 4.12, "percent_on_the_guest": 66}, "lowest_empty_orbital": {"eV": 6.42, "percent_on_the_guest": 67}}, "0": {"nearest_atoms_Å": {"F": [2.01, 2.01, 2.01, 2.01, 2.02, 2.02]}, "guest_off_its_site_Å": 0.01, "largest_move_of_a_host_atom_Å": 0.27, "the_cell's_moment_μB": 3, "moment_on_the_guest_μB": 2.45, "highest_filled_orbital": {"eV": 5.92, "percent_on_the_guest": 70}, "lowest_empty_orbital": {"eV": 10.32, "percent_on_the_guest": 69}}, "-2": {"nearest_atoms_Å": {"F": [1.94, 2.1, 2.1, 2.13, 2.32], "Al": [2.52]}, "guest_off_its_site_Å": 0.84, "largest_move_of_a_host_atom_Å": 1.66, "the_cell's_moment_μB": 3, "moment_on_the_guest_μB": 2.45, "highest_filled_orbital": {"eV": 7.82, "percent_on_the_guest": 68}, "lowest_empty_orbital": {"eV": 11.03, "percent_on_the_guest": 57}}}}, "DD-RSH-CAM": {"moments_and_shares": "Hirshfeld's and Voronoi's, in our DFT code", "nearest_atoms_of_the_replaced_atom_Å": {"F": [1.77, 1.77, 1.77, 1.77, 1.77, 1.77]}, "by_charge": {"+3": {"nearest_atoms_Å": {"F": [1.79, 1.79, 1.79, 1.8, 1.8, 1.8]}, "guest_off_its_site_Å": 0.0, "largest_move_of_a_host_atom_Å": 0.28, "the_cell's_moment_μB": 0, "highest_filled_orbital": {"eV": 0.12, "percent_on_the_guest": 0}, "lowest_empty_orbital": {"eV": 8.57, "percent_on_the_guest": 62}}, "+2": {"nearest_atoms_Å": {"F": [1.82, 1.83, 1.87, 1.87, 1.88, 1.88]}, "guest_off_its_site_Å": 0.01, "largest_move_of_a_host_atom_Å": 0.22, "the_cell's_moment_μB": 1, "moment_on_the_guest_μB": 0.79, "highest_filled_orbital": {"eV": 2.97, "percent_on_the_guest": 62}, "lowest_empty_orbital": {"eV": 9.67, "percent_on_the_guest": 65}}, "+1": {"nearest_atoms_Å": {"F": [1.92, 1.92, 1.92, 1.92, 1.93, 1.93]}, "guest_off_its_site_Å": 0.01, "largest_move_of_a_host_atom_Å": 0.24, "the_cell's_moment_μB": 2, "moment_on_the_guest_μB": 1.62, "highest_filled_orbital": {"eV": 4.54, "percent_on_the_guest": 67}, "lowest_empty_orbital": {"eV": 11.31, "percent_on_the_guest": 68}}, "0": {"nearest_atoms_Å": {"F": [1.99, 1.99, 2.0, 2.0, 2.0, 2.01]}, "guest_off_its_site_Å": 0.01, "largest_move_of_a_host_atom_Å": 0.31, "the_cell's_moment_μB": 3, "moment_on_the_guest_μB": 2.49, "highest_filled_orbital": {"eV": 6.62, "percent_on_the_guest": 71}, "lowest_empty_orbital": {"eV": 15.62, "percent_on_the_guest": 67}}, "-2": {"nearest_atoms_Å": {"F": [1.97, 2.06, 2.09, 2.11, 2.27], "Al": [2.55]}, "guest_off_its_site_Å": 0.83, "largest_move_of_a_host_atom_Å": 1.81, "the_cell's_moment_μB": 3, "moment_on_the_guest_μB": 2.52, "highest_filled_orbital": {"eV": 9.11, "percent_on_the_guest": 66}, "lowest_empty_orbital": {"eV": 16.24, "percent_on_the_guest": 27}}, "-3": {"nearest_atoms_Å": {"F": [1.98, 2.06, 2.08, 2.19, 2.59], "Al": [2.59]}, "guest_off_its_site_Å": 0.74, "largest_move_of_a_host_atom_Å": 1.88, "the_cell's_moment_μB": 2, "moment_on_the_guest_μB": 1.81, "highest_filled_orbital": {"eV": 9.32, "percent_on_the_guest": 43}, "lowest_empty_orbital": {"eV": 15.79, "percent_on_the_guest": 38}}, "-4": {"nearest_atoms_Å": {"F": [2.03, 2.08, 2.11, 2.18, 2.24], "Al": [2.46, 2.49]}, "guest_off_its_site_Å": 0.37, "largest_move_of_a_host_atom_Å": 2.45, "the_cell's_moment_μB": 1, "moment_on_the_guest_μB": 0.9, "highest_filled_orbital": {"eV": 9.84, "percent_on_the_guest": 65}, "lowest_empty_orbital": {"eV": 15.65, "percent_on_the_guest": 50}}, "-5": {"nearest_atoms_Å": {"F": [2.07, 2.1, 2.14, 2.2, 2.21], "Al": [2.37, 2.53]}, "guest_off_its_site_Å": 0.42, "largest_move_of_a_host_atom_Å": 2.75, "the_cell's_moment_μB": 0, "highest_filled_orbital": {"eV": 9.3, "percent_on_the_guest": 64}, "lowest_empty_orbital": {"eV": 15.83, "percent_on_the_guest": 32}}}}}, "structure": {"host": {"relaxed_in": "r²SCAN", "relaxed_by": "our DFT code", "cell": {"a": 4.884, "c": 12.484}, "sites": [["Al", "6b", 0, 0, 0], ["F", "18e", 0.4135, 0, 0.25]], "starting_structure": "a measured one from the Crystallography Open Database"}, "defect_in_r²SCAN": {"supercell_vectors_Å": [[-4.884, -8.459, 0.0], [-9.768, 0.0, 0.0], [-4.884, -2.82, -8.323]], "the_16_nearest_atoms_from_the_guest_by_charge_Å": {"+3": [["F", -0.63, -1.36, -1.05], ["F", -0.85, 1.24, -1.05], ["F", -1.49, -0.13, 1.06], ["F", 1.52, 0.13, -1.04], ["F", 0.65, 1.36, 1.07], ["F", 0.87, -1.24, 1.07], ["F", -3.34, 0.39, -0.95], ["F", -1.33, 3.1, 0.98], ["F", 1.35, -3.1, -0.95], ["F", -2.01, -2.71, 0.98], ["F", 2.03, 2.71, -0.95], ["F", 3.36, -0.39, 0.97], ["F", -2.01, -0.01, -3.03], ["F", 1.03, -1.74, -3.03], ["F", 1.01, 1.75, -3.03], ["F", -1.0, 1.74, 3.05]], "+2": [["F", 0.91, -1.21, 1.11], ["F", -0.91, 1.22, -1.11], ["F", 1.51, 0.23, -1.12], ["F", -1.52, -0.23, 1.12], ["F", 0.62, 1.45, 1.1], ["F", -0.63, -1.45, -1.1], ["F", 3.37, -0.38, 0.98], ["F", -3.37, 0.38, -0.98], ["F", 1.36, -3.11, -0.98], ["F", -1.37, 3.12, 0.98], ["F", 2.01, 2.75, -0.99], ["F", -2.02, -2.75, 0.99], ["Al", -0.02, 2.93, 2.16], ["Al", 0.02, -2.93, -2.16], ["Al", 2.56, -1.45, 2.17], ["Al", 2.53, 1.5, -2.17]], "+1": [["F", 0.6, 1.46, 1.15], ["F", -1.57, -0.22, 1.14], ["F", -0.97, 1.25, -1.15], ["F", 0.97, -1.25, 1.15], ["F", 1.57, 0.22, -1.14], ["F", -0.6, -1.46, -1.15], ["F", -1.38, 3.12, 0.99], ["F", 1.39, -3.12, -1.0], ["F", 2.01, 2.76, -1.0], ["F", -2.01, -2.76, 0.99], ["F", 3.4, -0.36, 1.0], ["F", -3.4, 0.36, -1.0], ["Al", -0.01, 2.9, 2.14], ["Al", -2.51, -1.46, 2.14], ["Al", 2.51, -1.44, 2.14], ["Al", -2.51, 1.44, -2.14]], "0": [["F", -0.65, -1.54, -1.14], ["F", 1.66, 0.21, -1.14], ["F", 1.01, -1.33, 1.15], ["F", -1.66, -0.21, 1.14], ["F", -1.01, 1.34, -1.14], ["F", 0.65, 1.55, 1.15], ["F", 1.4, -3.13, -1.0], ["F", -2.01, -2.77, 1.0], ["Al", -0.01, -2.87, -2.12], ["Al", -2.5, -1.43, 2.12], ["Al", 2.49, -1.45, 2.12], ["F", 2.01, 2.78, -1.0], ["F", -1.4, 3.13, 1.0], ["Al", 2.5, 1.43, -2.12], ["Al", -2.49, 1.45, -2.12], ["Al", 0.01, 2.88, 2.12]], "-1": [["F", 0.07, 1.85, -0.66], ["F", 1.81, -0.05, -0.95], ["F", -0.35, -1.84, -0.84], ["F", -1.39, -0.58, 1.39], ["F", 0.81, 1.14, 1.51], ["F", 1.18, -1.5, 1.32], ["Al", -2.0, 0.91, -1.63], ["F", -3.28, -0.09, -0.77], ["F", -1.76, -0.42, -2.87], ["F", -1.19, 2.86, 1.4], ["Al", 0.26, 2.52, 2.41], ["Al", 2.75, 1.1, -1.86], ["F", 1.34, 1.41, -2.93], ["F", 2.39, 2.48, -0.78], ["F", -2.56, 2.41, -0.7], ["Al", 0.23, -3.19, -1.83]], "-2": [["F", -0.41, -1.91, 0.3], ["F", 1.23, 0.71, -1.52], ["F", -1.97, 0.15, 0.74], ["F", 0.08, 2.07, 0.48], ["F", -1.11, -0.89, -1.83], ["Al", 1.87, -0.82, 1.5], ["F", -1.47, 1.71, -1.57], ["F", 1.57, 0.51, 2.77], ["F", 3.17, 0.24, 0.65], ["F", 1.0, -2.69, -1.62], ["F", -1.52, -1.29, 2.71], ["F", 2.45, -2.35, 0.54], ["Al", -0.5, -2.31, -2.57], ["Al", -2.94, -0.95, 1.65], ["F", 0.99, -2.02, 2.69], ["F", -2.67, -2.38, 0.63]]}}}, "notes": {"on all the methods": ["Charges from +3 to −5 were calculated, in a supercell of 64 atoms whose images lie 9.8 Å apart. There, at one mean-value k-point, away from Γ, VASP relaxed 112 defect structures with PBEsol, and then, with r²SCAN, the best at each charge that the defect held. A relaxation stops, often at its first step in the second functional, once it is predicted to gain under 4 meV more in the first or 8 meV in the second (16 after its first step), and that gain is counted. One that runs out of steps may have up to 50 meV left. The size correction (after Kumagai and Oba) uses a static permittivity of 4.7 to 5.0 by axis. Of the structures in PBEsol, 48 began from random distortions, at charges of +3, +2, +1, 0, −1 and −2, and five of these came to no usable end. Where PBEsol left other forms near the best there, the lowest few were relaxed in r²SCAN too. Last, 14 in PBEsol began from the best structure of a nearby charge, which led to a lower state at a charge of −3. That stage, with its finds carried to nearby charges, lowered the first supercell's own state by 0.36 eV at −3.", "Only the nearest neighbours are listed, so longer bonds may be left out.", "Every value leaves out spin–orbit coupling, which in r²SCAN hardly changes the host's gap. It is strong in the 5d shell of W, so any level or spin that involves that shell is less sure.", "The host was relaxed with its symmetry kept. On a coarser k-mesh that both codes took, VASP's gap with the supercell's PAW files differs from our DFT code's in HSE06 by −0.041 eV (−0.4%), and in DD-RSH-CAM by −0.172 eV (−1.1%). The conduction-band bottom is set by our DFT code's gap, so depths below it from VASP's cells would change by as much against VASP's own.", "DD-RSH-CAM's share of exact exchange comes from the electronic permittivity in r²SCAN, and wasn't made self-consistent. Fitted to the screening in the random-phase approximation on r²SCAN's bands, its inverse range is 1.55 Å⁻¹.", "The search can still miss a lower structure. In 91 settled defects of a random sample, twelve further random starting structures at each charge that they held lowered the least energy at some Fermi level by over 0.1 eV in 11, in r²SCAN's first supercell. The median of those falls was 0.4 eV (17% of the gap), and the largest 1.9 eV. Counting unstable charges too, 27 of 424 states fell by over 0.1 eV. This record's values include no such further random structures.", "At a charge of −3, the search's last stage replaced its earlier state, for a gain of under 0.5 eV. That earlier state could still be the lower in a larger supercell or a hybrid.", "To scale any error here, 0.1 eV is 0.95% of this crystal's gap in HSE06. The tests and other runs of ours that the methods' notes cite mostly used earlier builds of the programs."], "on r²SCAN": ["In r²SCAN the two codes differ on the level (+3/+2) by 0.29 eV, or 3% of the gap.", "In r²SCAN the two codes differ on the level (+2/+1) by 0.24 eV, or 2% of the gap.", "Aligned by the mean electrostatic potential, HSE06's valence-band top lies 1.18 eV below r²SCAN's, and its conduction-band bottom 0.26 eV above r²SCAN's, whose gap is 9.08 eV with the supercell's settings. Unless it is said below, a deep level stays put while those edges move, so its depth changes by that edge's shift.", "With r²SCAN, VASP also relaxed the states that are stable or nearly so in a larger supercell, of 152 atoms whose images lie 12.5 Å apart, and corrected them likewise. That changed their energies by +0.37 eV at +3, +0.17 eV at +2, +0.07 eV at +1, −0.03 eV at 0, −0.14 eV at −1 and −0.35 eV at −2. The results include those changes, while the structures and the relaxation that follows a capture are the first cell's. Any other charge takes the change of the nearest one that was repeated. Counting from the valence-band top, the first cell alone gave (+3/+2) at 1.75 eV; (+2/+1) at 3.40 eV; (+1/0) at 5.61 eV; (0/−1) at 9.86 eV; (−1/−2) at 10.16 eV. A still larger cell might move (+3/+2), (+2/+1), (+1/0), (0/−1) and (−1/−2) by up to as much again, either way.", "At a charge of +3, it has 6 F at 1.84 Å, where Al had 6 F at 1.80 Å. At a charge of +2, with one unpaired electron and 88% of the atoms' spin on one W, it has 6 F at 1.88 to 1.92 Å, where Al had 6 F at 1.80 Å. At a charge of +1, with two unpaired electrons and 90% of the atoms' spin on one W, it has 6 F at 1.96 Å, where Al had 6 F at 1.80 Å. At a charge of 0, with three unpaired electrons and 92% of the atoms' spin on one W, it has 6 F at 2.03 Å, where Al had 6 F at 1.80 Å. At a charge of −1, with two unpaired electrons and 91% of the atoms' spin on one W, it has 6 F at 1.96 to 2.32 Å, where Al had 6 F at 1.80 Å, and lies 0.5 Å off the site, and one F atom has moved 1.4 Å off its site.", "At a charge of 0 the defect can capture a hole from the valence-band top, which frees 5.51 eV. The atoms then move, by 1.3 amu^½ Å in mass-weighted distance, and give 1.44 eV to phonons, so the emission peaks at 4.06 eV. Of that relaxation, 0.67 eV is the correction for the cell's size, mostly for the ions' polarisation beyond it. The motion and its forces are only those within the cell. By the forces that set off that motion, the phonons' mean energy is 83 meV, and so the Huang–Rhys factor is 17. That makes the band 0.81 eV wide at half its height in the cold, and 0.85 eV at 300 K. The two states' parabolas cross 2.9 eV up, which is the classical barrier to capture without light. Any error in HSE06's gap passes into these energies. Stiff modes rule the phonons' mean energy, so the Huang–Rhys factor is a lower bound. This isn't the light of a transition within W's own d or f shells, which wasn't calculated. The hole is taken from its band's edge, though by this method it first traps itself in this crystal, by 1.62 eV, which would lower the zero-phonon line by as much. In our tests of an earlier version of this method in GaN, emission peaks were 0.15 to 0.9 eV too low, or 4 to 26% of its gap.", "Where W has a partly filled d or f shell, its levels are less sure, since r²SCAN misplaces such a shell.", "With the Fermi level at the valence-band top, the formation energy is 44.34 eV at a charge of −4 and 55.84 eV at −5. By these runs those charges are never stable, and in a larger cell the defect may not keep them.", "F₂ is taken as no richer than at 1000 K and 1 bar, and all else is at 0 K. With the Fermi level less than 3.73 eV above the valence-band top its energy is below zero, so it would form until it had pushed the Fermi level back.", "The size correction reaches 3.7 eV in the first supercell, so the energy at a charge of +3, +2, −2 and −3 is less sure. By this method, the last hole at a charge of +3 is bound hardly more deeply, if at all, than one that traps itself in the perfect crystal, which gains 1.62 eV with its self-interaction avoided. So it may belong or pass to the host, and that charge may not be stable. The charge −1 is stable by only 0.10 eV, which is within this method's error, so it may not be stable at all. Its structure at a charge of −2 isn't described here, and may differ by bonds that are broken or made. HSE06 often makes so wide a gap too narrow, by a few tenths of an eV or, in the widest, by over 2 eV, so levels may lie further from one edge or both than is given, and one just inside the true gap may be missed. The edges' error also passes into the formation energies of charged states, and of those with a shallow or localised carrier.", "The chemical potentials rest on energies at 0 K in r²SCAN, by our DFT code, of the elements, the host and any competing phases, each relaxed within its symmetry and searched for lower magnetic states in small cells. Those phases were picked from lists of known and predicted crystals by earlier calculations and learned potentials' estimates, so one may have been missed. Unmeasured cells that seem to be only the host with a little of the guest weren't counted.", "The potentials depend on a compound that is made of molecules, and is counted as a solid at 0 K. If it's a gas in a real growth, the defect's cost could differ by an eV or more."], "on HSE06": ["Our DFT code then relaxed the perfect cell and 15 of the defect's structures in HSE06, on the same lattice. The perfect cell's atoms moved by up to 0.01 Å, which gained 0.02 eV, and the defect's structures were given the same moves beforehand. The valence-band top and the gap of 10.54 eV are HSE06's by our DFT code for the crystal's own cell, whose atoms were relaxed likewise, but on a k-mesh and with its symmetry kept. That widened the gap by 0.03 eV.", "At each structure's end our DFT code searched for a lower electronic state, with the net spin free. The atoms were held in that search, so it can miss a state that is lower only once they have moved. For the states that count it found none more than 0.03 eV lower.", "At a charge of −5 the defect was also relaxed from the structure and spin that it has in DD-RSH-CAM, which gave the state that counts, whose gain on relaxing is from there. At a charge of −4 the defect was also relaxed from the structure and spin that it has in DD-RSH-CAM, which gave the state that counts, whose gain on relaxing is from there. At a charge of −3 the defect was also relaxed from the structure and spin that it has in DD-RSH-CAM, which gave no clearly lower state that it holds tightly. At a charge of −1 the defect was also relaxed from the structure and spin that it has in DD-RSH-CAM, which gave no clearly lower state that it holds tightly.", "With r²SCAN, VASP also relaxed the states that are stable or nearly so in a larger supercell, of 152 atoms whose images lie 12.5 Å apart, and corrected them likewise. That changed their energies by +0.37 eV at +3, +0.17 eV at +2, +0.07 eV at +1, −0.03 eV at 0, −0.14 eV at −1 and −0.35 eV at −2. HSE06 wasn't run in that cell, and its energies at those charges are given the same changes. A still larger cell might move a level by up to as much again, either way. Any other charge takes the change of the nearest one that was repeated.", "It takes more than one electron at once, but there the charge −1 lies 0.02 eV higher, so near that a negative U isn't shown.", "Counting from the valence-band top, the study from r²SCAN's energies, in HSE06's gap of 10.52 eV on r²SCAN's structure, has (+3/+2) at 1.56 eV; (+2/+1) at 3.30 eV; (+1/0) at 5.51 eV; (0/−1) at 9.75 eV; (−1/−2) at 9.95 eV.", "At a charge of +3, it has 6 F at 1.82 Å, where Al had 6 F at 1.80 Å. At a charge of +2, with one unpaired electron and 77% of the atoms' spin on one W, it has 6 F at 1.86 to 1.90 Å, where Al had 6 F at 1.80 Å. At a charge of +1, with two unpaired electrons and 80% of the atoms' spin on one W, it has 6 F at 1.94 Å, where Al had 6 F at 1.80 Å. At a charge of 0, with three unpaired electrons and 82% of the atoms' spin on one W, it has 6 F at 2.01 Å, where Al had 6 F at 1.80 Å. At a charge of −2, with three unpaired electrons and 82% of the atoms' spin on one W, it has 5 F at 1.94 to 2.32 Å, where Al had 6 F at 1.80 Å (of which 1 F is now 2.77 Å away), and lies 0.8 Å off the site, and one F atom has moved 1.7 Å off its site.", "The defect's own relaxation in HSE06 gained 0.04 eV at +3, 0.04 eV at +2, 0.01 eV at +1, 0.01 eV at 0, 0.02 eV at −1, 0.01 eV at −2, 0.02 eV at −3, 0.51 eV at −4 and 0.61 eV at −5.", "Of that relaxation, 0.67 eV is the correction for the cell's size, mostly for the ions' polarisation beyond it. The motion and its forces are only those within the cell. By the forces that set off that motion, the phonons' mean energy is 84 meV, and so the Huang–Rhys factor is 16. That makes the band 0.80 eV wide at half its height in the cold, and 0.83 eV at 300 K. The two states' parabolas cross 3.2 eV up, which is the classical barrier to capture without light. Any error in HSE06's gap passes into these energies. Stiff modes rule the phonons' mean energy, so the Huang–Rhys factor is a lower bound. This isn't the light of a transition within W's own d or f shells, which wasn't calculated. This hybrid's light, as it's calculated here, wasn't checked against measurement.", "Where W has a partly filled d or f shell, its levels are less sure, since its starting structures and spins come from semilocal functionals, and a hybrid too can misplace such a shell.", "In the study in r²SCAN, the last hole at a charge of +3 is bound hardly more deeply, if at all, than one that traps itself in the perfect crystal, which gains 1.62 eV with its self-interaction avoided. So it may belong or pass to the host, and that charge may not be stable. HSE06 often makes so wide a gap too narrow, by a few tenths of an eV or, in the widest, by over 2 eV, so levels may lie further from one edge or both than is given, and one just inside the true gap may be missed."], "on DD-RSH-CAM": ["Our DFT code then relaxed the perfect cell and 13 of the defect's structures in DD-RSH-CAM, on the same lattice. The perfect cell's atoms moved by up to 0.14 Å, which gained 0.98 eV, and the defect's structures were given the same moves beforehand. The valence-band top and the gap of 15.53 eV are DD-RSH-CAM's by our DFT code for the crystal's own cell, whose atoms were relaxed likewise, but on a k-mesh and with its symmetry kept. That widened the gap by 0.12 eV. DD-RSH-CAM's share of exact exchange falls from 100% at short range to 51% at long range, which is the inverse of the crystal's electronic permittivity, and is half way between at 0.3 Å.", "At each structure's end our DFT code searched for a lower electronic state, with the net spin free. The atoms were held in that search, so it can miss a state that is lower only once they have moved. For the states that count it found none more than 0.03 eV lower.", "At a charge of −3 the defect was also relaxed from the structure and spin that it has in HSE06, which gave no clearly lower state that it holds tightly. At a charge of −1 the defect was also relaxed from the structure and spin that it has in HSE06, which gave no clearly lower state that it holds tightly.", "With r²SCAN, VASP also relaxed the states that are stable or nearly so in a larger supercell, of 152 atoms whose images lie 12.5 Å apart, and corrected them likewise. That changed their energies by +0.37 eV at +3, +0.17 eV at +2, +0.07 eV at +1, −0.03 eV at 0, −0.14 eV at −1 and −0.35 eV at −2. DD-RSH-CAM wasn't run in that cell, and its energies at those charges are given the same changes. A still larger cell might move a level by up to as much again, either way. Any other charge takes the change of the nearest one that was repeated.", "As the Fermi level rises through the gap, the defect's charge goes from +3 to +2, then +1, then 0, then −2, then −3, then −4, then −5. (+3/+2) lies 3.69 eV above the valence-band top and 11.84 eV below the conduction-band bottom. (+2/+1) lies 5.78 eV above the valence-band top and 9.75 eV below the conduction-band bottom. (+1/0) lies 8.38 eV above the valence-band top and 7.15 eV below the conduction-band bottom. (0/−2) lies 13.52 eV above the valence-band top and 2.01 eV below the conduction-band bottom. It takes more than one electron at once (negative U), and there the charge −1 lies 0.36 eV higher. (−2/−3) lies 15.09 eV above the valence-band top and 0.43 eV below the conduction-band bottom. (−3/−4) lies 15.11 eV above the valence-band top and 0.42 eV below the conduction-band bottom. (−4/−5) lies 15.46 eV above the valence-band top and 0.07 eV below the conduction-band bottom.", "Counting from the valence-band top, the study from r²SCAN's energies, in HSE06's gap of 10.5 eV, has (+3/+2) at 1.56 eV; (+2/+1) at 3.30 eV; (+1/0) at 5.51 eV; (0/−1) at 9.75 eV; (−1/−2) at 9.95 eV. That puts (+3/+2) 8.95 eV, (+2/+1) 7.21 eV, (+1/0) 5.01 eV, (0/−1) 0.77 eV and (−1/−2) 0.57 eV below HSE06's conduction-band bottom.", "At a charge of +3, it has 6 F at 1.80 Å, where Al had 6 F at 1.77 Å. At a charge of +2, with one unpaired electron and 79% of the atoms' spin on one W, it has 6 F at 1.82 to 1.88 Å, where Al had 6 F at 1.77 Å. At a charge of +1, with two unpaired electrons and 81% of the atoms' spin on one W, it has 6 F at 1.92 Å, where Al had 6 F at 1.77 Å. At a charge of 0, with three unpaired electrons and 83% of the atoms' spin on one W, it has 6 F at 2.00 Å, where Al had 6 F at 1.77 Å. At a charge of −2, with three unpaired electrons and 84% of the atoms' spin on one W, it has 5 F at 1.97 to 2.27 Å, where Al had 6 F at 1.77 Å (of which 1 F is now 2.74 Å away), and lies 0.8 Å off the site, and one F atom has moved 1.8 Å off its site.", "The defect's own relaxation in DD-RSH-CAM gained 0.11 eV at +3, 0.07 eV at +2, 0.05 eV at +1, 0.08 eV at 0, 0.26 eV at −1, 0.28 eV at −2, 0.45 eV at −3, 0.59 eV at −4 and 0.70 eV at −5.", "At a charge of 0 the defect can capture a hole from the valence-band top, which frees 8.38 eV. The atoms then move, by 1.3 amu^½ Å in mass-weighted distance, and give 1.51 eV to phonons, so the emission peaks at 6.87 eV. Of that relaxation, 0.68 eV is the correction for the cell's size, mostly for the ions' polarisation beyond it. The motion and its forces are only those within the cell. By the forces that set off that motion, the phonons' mean energy is 91 meV, and so the Huang–Rhys factor is 17. That makes the band 0.87 eV wide at half its height in the cold, and 0.90 eV at 300 K. The two states' parabolas cross 7.8 eV up, which is the classical barrier to capture without light. Any error in DD-RSH-CAM's gap passes into these energies. Stiff modes rule the phonons' mean energy, so the Huang–Rhys factor is a lower bound. This isn't the light of a transition within W's own d or f shells, which wasn't calculated. This hybrid's light, as it's calculated here, wasn't checked against measurement.", "Where W has a partly filled d or f shell, its levels are less sure, since its starting structures and spins come from semilocal functionals, and a hybrid too can misplace such a shell. That near the conduction-band bottom, and at so high a charge, (−4/−5) may not lie in the gap at all, given the error of the correction for the cell's size. At a charge of −5 the correction for the cell's size is 8.3 eV. It takes the charge as a point, and hasn't been tested here at so high a charge, so what rests on that state is less sure than usual.", "The charge −3 is stable by only 0.01 eV, which is within this method's error, so it may not be stable at all. In the study in r²SCAN, the last hole at a charge of +3 is bound hardly more deeply, if at all, than one that traps itself in the perfect crystal, which gains 1.62 eV with its self-interaction avoided. So it may belong or pass to the host, and that charge may not be stable. In our tests on seven alkali halides, DD-RSH-CAM's gap was within 0.45 eV of the measured one in five, and 0.8 and 1.3 eV too wide in the two fluorides. So this gap may be too wide, and levels may lie nearer one edge or both than is given."]}, "run_times": ["HSE06 single point, with a search for lower states, in our DFT code, 2 runs (64 atoms): 109 to 952 s each on 8 vCPUs (AMD EPYC, Intel Xeon).", "HSE06 relaxation, with a search for lower states, in our DFT code, 16 runs (64 atoms): 71 to 2,038 s each on 8 vCPUs (AMD EPYC, Intel Xeon).", "HSE06 band edges of the host in our DFT code (8 atoms): 6 s on 16 vCPUs (AMD EPYC).", "HSE06 relaxation of the host's own cell in our DFT code (8 atoms): 19 s on 8 vCPUs (AMD EPYC).", "HSE06 band edges of the host in our DFT code (8 atoms): 10 s on 8 vCPUs (AMD EPYC).", "DD-RSH-CAM single point, with a search for lower states, in our DFT code, 2 runs (64 atoms): 190 to 1,744 s each on 8 vCPUs (AMD EPYC, Intel Xeon).", "DD-RSH-CAM relaxation, with a search for lower states, in our DFT code, 15 runs (64 atoms): 182 to 5,210 s each on 8 vCPUs (AMD EPYC, Intel Xeon).", "DD-RSH-CAM band edges of the host in our DFT code (8 atoms): 11 s on 16 vCPUs (AMD EPYC).", "DD-RSH-CAM relaxation of the host's own cell in our DFT code (8 atoms): 32 s on 8 vCPUs (AMD EPYC).", "DD-RSH-CAM band edges of the host in our DFT code (8 atoms): 18 s on 8 vCPUs (AMD EPYC).", "HSE06 single point of a reference in our DFT code, 2 runs (1 atoms): 11 to 19 s each on 8 vCPUs (AMD EPYC).", "r²SCAN single point, with a search for lower states, in our DFT code, 7 runs (64 atoms): 21 to 92 s each on 8 vCPUs (AMD EPYC, Intel Xeon).", "r²SCAN single point of a reference in our DFT code, 2 runs (1 atoms): 3 to 5 s each on 8 vCPUs (AMD EPYC).", "G₀W₀ of the host in our DFT code (8 atoms): 5 s on 16 vCPUs (AMD EPYC).", "G₀W₀ of a doped supercell in our DFT code (64 atoms): 116 s on 16 vCPUs (Intel Xeon)."]}